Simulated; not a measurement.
{"formula": "InCrTe2", "space_group": "P-3m1", "property": "Bader charges", "method": {"name": "r²SCAN+rVV10, with Bader's analysis of the density", "program": "our DFT code", "known_error": "In our tests on over 100 crystals, our DFT code's and VASP's mean charges of an element differed by 0.01 e in the median, and by about 0.3 e at most, in perchlorates, where our DFT code's match a calculation with all the electrons."}, "notes": ["A Bader charge is not an oxidation state: in a salt it's usually smaller, and in an alloy it also counts how the atoms share the space.", "Our own script averages the atoms' charges, and gives any maximum of the density on a bond between two like atoms of a non-metal or metalloid to those atoms.", "Electrons between the atoms, as in an electride, count as an atom's unless the density has a maximum there.", "The values leave out spin–orbit coupling.", "The remaining notes are on the crystal's structure and ground state.", "r²SCAN+rVV10 can give a metal moments that are too large, or that the real one lacks, and can choose the wrong order.", "r²SCAN puts the magnetic metals Cr, Fe and Co too low in energy beside many of their compounds, so this crystal's energy above the hull may be too high."], "values": {"mean_charges_e": {"In": 0.54, "Cr": 0.98, "Te": -0.76}, "mean_basin_volumes_Å3": {"In": 27.6, "Cr": 12.7, "Te": 34.9}}, "structure": {"cell": {"a": 4.086, "c": 7.61}, "sites": [["In", "1a", 0, 0, 0], ["Cr", "1b", 0, 0, 0.5], ["Te", "2d", "1/3", "2/3", 0.3061]], "relaxed_in": "r²SCAN+rVV10", "starting_structure": "a guess, made by putting other elements into another crystal's structure, and relaxing or resizing it with learned potentials"}, "ground_state": {"method": "r²SCAN+rVV10", "program": "our DFT code", "energy_above_hull_meV_per_atom": 63, "magnetic_order": "antiferromagnetic"}, "run_times": {"this_property": ["Our DFT code, r²SCAN+rVV10 single point with Bader charges (8 atoms, 1,280 k-points, spin-polarised): 44 s on 16 vCPUs (Intel Xeon)."]}}